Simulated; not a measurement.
{"formula": "Rb2UNpSe6", "space_group": "Fm-3m", "property": "Bader charges", "method": {"name": "r²SCAN+rVV10, with Bader's analysis of the density", "program": "our DFT code", "known_error": "In our tests on over 100 crystals, our DFT code's and VASP's mean charges of an element differed by 0.01 e in the median, and by about 0.3 e at most, in perchlorates, where our DFT code's match a calculation with all the electrons."}, "notes": ["A Bader charge is not an oxidation state: in a salt it's usually smaller, and in an alloy it also counts how the atoms share the space.", "Our own script averages the atoms' charges, and gives any maximum of the density on a bond between two like atoms of a non-metal or metalloid to those atoms.", "The values leave out spin–orbit coupling.", "The remaining notes are on the crystal's structure and ground state.", "A partly filled 5f shell has several states in r²SCAN, and a calculation can end in one that is up to 0.1 eV per atom above the lowest, with another gap and another ranking of the magnetic orders.", "The ground state's moments on uranium and neptunium are the spins alone, without the orbital moments that spin–orbit coupling brings. The real moments on uranium and neptunium, and their order, may be quite different, or they may vanish.", "r²SCAN puts the filled 5f levels of uranium and neptunium too high and the empty ones too low, so the real gap may be much wider than r²SCAN's.", "With spin–orbit coupling a gap in r²SCAN+rVV10 is usually too narrow, so it needn't be nearer the real one than the gap without.", "r²SCAN+rVV10 can choose the wrong magnetic order, or give one to a crystal that really has none."], "caution": "The crystal's structure or ground state is in some doubt; see the notes after the results.", "values": {"mean_charges_e": {"Rb": 0.84, "U": 1.99, "Np": 1.87, "Se": -0.93}, "mean_basin_volumes_Å3": {"Rb": 29.6, "U": 18.6, "Np": 19.9, "Se": 36.9}}, "structure": {"cell": {"a": 10.848}, "sites": [["Rb", "8c", 0.25, 0.25, 0.25], ["U", "4a", 0, 0, 0], ["Np", "4b", 0.5, 0.5, 0.5], ["Se", "24e", 0.2455, 0, 0]], "relaxed_in": "r²SCAN+rVV10", "starting_structure": "a calculated one from the Alexandria database"}, "ground_state": {"method": "r²SCAN+rVV10", "program": "our DFT code", "energy_above_hull_meV_per_atom": 79, "magnetic_order": "ferromagnetic", "kind_of_order_is_decided_in_this_method": false}, "notes_on_the_results": {"notes": ["The remaining notes are on the crystal's structure and ground state.", "The magnetic order is undecided, since the orders that were compared may have ended in different structures or states."]}, "run_times": {"this_property": ["Our DFT code, r²SCAN+rVV10 single point with Bader charges (10 atoms, 128 k-points, spin-polarised): 2.1 min on 4 vCPUs (Intel Xeon)."]}}